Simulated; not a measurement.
{"formula": "NbPt7", "space_group": "C2/m", "property": "relaxed structure and formation energy", "method": {"name": "r²SCAN", "program": "our DFT code", "known_error": "On alloys and other crystals with few anions or none in our tests, it missed measured formation enthalpies by 0.05 eV per atom and volumes by 1.5% on average. Its competing phases and elements may have used one too. Put on one zero, their energies agreed within 0.13 meV per atom in nine of ten, but about one magnetic run in fifty ended in another state."}, "notes": ["A learned potential took the relaxation's first steps, and DFT finished it. No distortion of lower symmetry was looked for, except any that an order of spins or orbitals brings, so the crystal may be unstable against one.", "The values with spin–orbit coupling rest on a further run, with no atom moved. All the others leave it out. In our tests on six compounds, our DFT code and VASP differed by 0.01 eV per atom on average in the coupling's effect on the formation energy.", "The hull is built from a list of measured and predicted phases of these elements, in the same method. Most of those were relaxed by a learned potential and then loosely by DFT, which in a few left the potential's cell as it was.", "In our tests the cohesive energies of 22 transition metals missed by 0.4 eV per atom on average, and a compound carries its elements' errors in proportion.", "The states at the Fermi level are averaged over about 0.1 eV.", "A label such as Pt1 counts that element's sites, in the structure's order.", "The formation energy is relative to bcc Nb and fcc Pt.", "Our list of phases has no other structure of this formula, so none was compared."], "values": {"formation_energy_eV_per_atom": -0.414, "energy_above_hull_meV_per_atom": 32, "cohesive_energy_eV_per_atom": 6.19, "band_gap_eV": 0.0, "states_at_fermi_level_per_eV_per_atom": 0.7, "unenhanced_sommerfeld_coefficient_mJ_per_K2_per_mol_of_atoms": 1.64, "density_g_per_cm3": 19.57, "volume_Å3_per_atom": 15.47, "magnetic_order": "none", "formation_energy_with_spin_orbit_eV_per_atom": -0.391, "band_gap_with_spin_orbit_eV": 0.0, "states_at_fermi_level_with_spin_orbit_per_eV_per_atom": 0.73, "dimensions_of_bonding": 3, "is_polar": false, "nearest_neighbours_Å": {"Nb–Pt": 2.74, "Pt–Pt": 2.75}, "neighbours": {"Nb": "12 Pt at 2.74 to 2.82 Å [cuboctahedron]", "Pt1": "12 Pt at 2.77 to 2.85 Å [cuboctahedron]", "Pt2": "9 Pt at 2.75 to 2.81 Å and 3 Nb (2 at 2.79 and 1 at 2.82 Å) [cuboctahedron]", "Pt3": "11 Pt at 2.77 to 2.85 Å and 1 Nb at 2.81 Å [cuboctahedron]", "Pt4": "2 Nb at 2.74 Å and 10 Pt at 2.75 to 2.85 Å [cuboctahedron]"}, "shortest_distances_of_other_pairs_Å": {"Nb–Nb": 3.92}, "lowest_mixture_of_other_formulas": [{"formula": "NbPt8", "space_group": "I4/mmm", "share_of_atoms": 0.9, "formation_energy_eV_per_atom": -0.415, "structure_is_by_analogy": true}, {"formula": "NbPt3", "space_group": "Pmmn", "share_of_atoms": 0.1, "formation_energy_eV_per_atom": -0.724, "structure_is_from": "the Materials Project"}], "energy_above_that_mixture_meV_per_atom": 32}, "structure": {"cell": {"a": 8.905, "b": 3.916, "c": 7.956, "beta": 116.86}, "sites": [["Nb", "2a", 0, 0, 0], ["Pt", "2c", 0, 0, 0.5], ["Pt", "4i", 0.2502, 0, 0.8758], ["Pt", "4i", 0.2532, 0, 0.374], ["Pt", "4i", 0.4974, 0, 0.7581]], "relaxed_in": "r²SCAN", "before_relaxation": {"source": "a calculated one from the Alexandria database", "space_group": "C2/m", "cell": {"a": 8.956, "b": 3.958, "c": 8.002, "beta": 116.67}, "sites": [["Nb", "2a", 0, 0, 0], ["Pt", "2c", 0, 0, 0.5], ["Pt", "4i", 0.2505, 0, 0.8759], ["Pt", "4i", 0.252, 0, 0.3735], ["Pt", "4i", 0.4983, 0, 0.7576]]}}, "notes_on_the_results": {"notes": ["The relaxed crystal is itself among the listed phases, one from Alexandria.", "No lower state came from starting with parallel or opposed spins."]}, "run_times": {"relaxation_and_ground_state": ["The learned potential PET-MAD, first guess at the structure, which DFT may not use (8 atoms): 15 s on 4 vCPUs (AMD EPYC).", "Our DFT code, r²SCAN single point, 10 runs (8 atoms): from 11 s (288 k-points, light settings) to 30 s (288 k-points, spin-polarised, light settings) on 4 vCPUs (AMD EPYC), summing to 2.8 min.", "Our DFT code, r²SCAN single point, 5 runs: from 10 s (8 atoms, 800 k-points) to 22 s (16 atoms, 144 k-points, spin-polarised, light settings) on 16 vCPUs (AMD EPYC), summing to 75 s.", "Our DFT code, r²SCAN relaxation (8 atoms, 375 k-points, 6 steps): 11 s on 16 vCPUs (AMD EPYC).", "Our DFT code, r²SCAN single point with band energies (8 atoms, 400 k-points, bands at 482 k-points): 11 s on 16 vCPUs (AMD EPYC).", "Our DFT code, r²SCAN single point with density of states (8 atoms, 192 k-points, 1,536-point k-mesh for the density of states): 12 s on 16 vCPUs (AMD EPYC).", "Our DFT code, r²SCAN+SOC single point with density of states (8 atoms, 192 k-points, 1,536-point k-mesh for the density of states): 78 s on 16 vCPUs (AMD EPYC).", "Together these used 62 vCPU-minutes."]}}